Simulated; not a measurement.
{"formula": "ScAuGa5", "space_group": "P4/mmm", "property": "optical response and colour of a metal", "method": {"name": "r²SCAN", "program": "dft", "known_error": "In our tests on 21 metals, its reflectance near 633 nm missed the measured one by 4 percentage points in the median, but by 19 to 28 in copper, TiN and AuAl₂, and in an earlier test by 38 in VN."}, "notes": ["The spectrum is that of independent particles, without local fields or spin–orbit coupling. The free electrons' damping isn't calculated, but taken as 0.1 eV. The transitions between bands are smeared by 0.1 eV, and their lifetimes, which would smooth peaks and dips, are left out.", "A reflectance is a flat surface's at normal incidence, and the colour is that of its mirror reflection in daylight. They and ε are means over polarisations. The film is free-standing and has that mean ε, and the sunlight is AM1.5G. The sphere is far smaller than the wavelength, and a value for a range is a mean over photon energy.", "The lowest plasmon is taken as the first energy at which ε₁ rises through zero with an ε₂ under 2, or under 5 if that zero is sharp. The strongest peak of energy loss can lie far higher. Over 8 eV ε₁ often grazes zero, so the plasmon can be many eV wide, and another zero could have counted. Its energy hasn't been tested against measurement."], "structure": {"cell": {"a": 4.345, "c": 6.699}, "sites": [["Sc", "1a", 0, 0, 0], ["Au", "1b", 0, 0, 0.5], ["Ga", "1c", 0.5, 0.5, 0], ["Ga", "4i", 0, 0.5, 0.2786]], "relaxed_in": "r²SCAN", "starting_structure": "a calculated one from the Alexandria database"}, "values": {"unscreened_plasma_energy_of_free_electrons_eV": 6.01, "least_unscreened_plasma_energy_over_polarisations_eV": 4.48, "polarisation_of_plasmon_and_onset": "across c", "lowest_plasmon_eV": 14.15, "interband_onset_eV": null, "reflectance_percent": {"450 nm": 64, "550 nm": 64, "633 nm": 65, "650 nm": 66}, "permittivity_at_633_nm": {"ε1": -8.7, "ε2": 27}, "interband_ε2": {"0.5 eV": 80, "0.75 eV": 56, "1 eV": 46, "1.25 eV": 33, "1.5 eV": 29, "2 eV": 27, "3 eV": 16, "5 eV": 6.9}, "plasmonic_quality_−ε1/ε2_at_633_nm": 0.32, "colour_CIELAB": {"L*": 84, "a*": 0, "b*": 1, "C*": 1}, "sunlight_absorbed_by_an_opaque_piece_percent": 30, "daylight_through_a_10_nm_film_percent": 16, "width_of_hyperbolic_range_eV": 0.0, "absorption_of_a_small_sphere_in_water_um2_per_um3": {"400 to 700 nm": 12, "700 to 1350 nm": 3.4}, "mean_interband_ε2_from_800_to_2500_nm": 46}, "ground_state": {"method": "r²SCAN", "program": "dft", "energy_above_hull_meV_per_atom": 94, "magnetic_order": "none"}, "notes_on_the_results": {"notes": ["The free electrons' plasma energy is 6.01 eV (6.6 across c and 4.5 along c). The plasmon is given for light polarised across c, where the crystal conducts best. With the transitions between bands, the lowest plasmon lies at 14.15 eV, where that polarisation's ε₁ rises through zero and ε₂, with the free electrons' part, is 0.48.", "For light polarised across c, the ε₂ of the transitions between bands is already over 1 at 0.3 eV, the lowest energy that is looked at, so no onset is given. A clear window, in which it stays under 1 just above the plasmon, is looked for only where the plasmon lies under 5 eV.", "At 633 nm, depending on the polarisation, it reflects 64% across c and 67% along c, a contrast of 3 points.", "The absorption of a small sphere of it in water has no strong, clear peak between 0.5 and 5 eV, but rises to 55 μm² per μm³ by 5 eV. The sphere's plasmon needs ε₁ near −3.5 and a small ε₂.", "From 0.60 eV to 1.68 eV, ε₁ is negative for one polarisation and positive for another. But to count as hyperbolic it has to be larger in size than ε₂ in both, and no such range is 0.05 eV wide. Within that stretch it comes nearest at 0.84 eV, where ε is −69 + 60i across c and 19 + 58i along c."]}, "run_times": {"this_property": ["r²SCAN single point with independent-particle optics (7 atoms, 490 k-points, 245-point k-mesh for the optics, 91 bands, k·p interpolation between the k-points): 28 s on 4 vCPUs (AMD EPYC)."]}}